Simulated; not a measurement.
{"formula": "Sc8P3OS3", "space_group": "R-3m", "property": "optical response and colour of a metal", "method": {"name": "r²SCAN", "program": "dft", "known_error": "In our tests on 21 metals, its reflectance near 633 nm missed the measured one by 4 percentage points in the median, but by 19 to 28 in copper, TiN and AuAl₂, and in an earlier test by 38 in VN."}, "notes": ["The spectrum is that of independent particles, without local fields or spin–orbit coupling. The free electrons' damping isn't calculated, but taken as 0.1 eV. The transitions between bands are smeared by 0.1 eV, and their lifetimes, which would smooth peaks and dips, are left out.", "A reflectance is a flat surface's at normal incidence, and the colour is that of its mirror reflection in daylight. They and ε are means over polarisations. The film is free-standing and has that mean ε, and the sunlight is AM1.5G. The sphere is far smaller than the wavelength, and a value for a range is a mean over photon energy. The dip is the lowest clear local minimum from 390 to 750 nm, and its place is only rough.", "The lowest plasmon is taken as the first energy at which ε₁ rises through zero with an ε₂ under 2, or under 5 if that zero is sharp. The strongest peak of energy loss can lie far higher. Over 8 eV ε₁ often grazes zero, so the plasmon can be many eV wide, and another zero could have counted. Its energy hasn't been tested against measurement."], "values": {"unscreened_plasma_energy_of_free_electrons_eV": 2.73, "least_unscreened_plasma_energy_over_polarisations_eV": 2.46, "polarisation_of_plasmon_and_onset": "across c", "lowest_plasmon_eV": 17.89, "interband_onset_eV": null, "reflectance_percent": {"450 nm": 32, "550 nm": 30, "633 nm": 36, "650 nm": 39}, "permittivity_at_633_nm": {"ε1": -0.36, "ε2": 6.4}, "dip_in_reflectance": {"wavelength_nm": 410, "reflectance_percent": 27}, "interband_ε2": {"0.5 eV": 48, "0.75 eV": 40, "1 eV": 22, "1.25 eV": 15, "1.5 eV": 9.2, "2 eV": 6.1, "3 eV": 6.1, "5 eV": 6.7}, "plasmonic_quality_−ε1/ε2_at_633_nm": 0.06, "colour_CIELAB": {"L*": 62, "a*": 4, "b*": -1, "C*": 4}, "sunlight_absorbed_by_an_opaque_piece_percent": 52, "daylight_through_a_10_nm_film_percent": 53, "width_of_hyperbolic_range_eV": 0.0, "absorption_of_a_small_sphere_in_water_um2_per_um3": {"400 to 700 nm": 23, "700 to 1350 nm": 12}, "mean_interband_ε2_from_800_to_2500_nm": 25}, "structure": {"cell": {"a": 7.281, "c": 17.906}, "sites": [["Sc", "6c", 0, 0, 0.2471], ["Sc", "18h", 0.1547, 0.8453, 0.5755], ["P", "9d", 0.5, 0, 0.5], ["O", "3b", 0, 0, 0.5], ["S", "9e", 0.5, 0, 0]], "relaxed_in": "r²SCAN", "starting_structure": "a calculated one from the Alexandria database"}, "ground_state": {"method": "r²SCAN", "program": "dft", "energy_above_hull_meV_per_atom": 100, "magnetic_order": "none"}, "notes_on_the_results": {"notes": ["The free electrons' plasma energy is 2.73 eV (2.9 across c and 2.5 along c). The plasmon is given for light polarised across c, where the crystal conducts best. That polarisation's ε₁ first rises through zero at 1.98 eV, but with an ε₂ of 6.0 that is too damped to count as a plasmon. The lowest zero that is sharp, or has little loss, is the plasmon at 17.89 eV.", "Up to 8 eV, the mean ε₂ of the transitions between bands has local peaks of 8.2 at 3.6 eV and 6.9 at 4.9 eV. For light polarised across c, the ε₂ of the transitions between bands is already over 1 at 0.3 eV, the lowest energy that is looked at, so no onset is given. A clear window, in which it stays under 1 just above the plasmon, is looked for only where the plasmon lies under 5 eV.", "At 633 nm, depending on the polarisation, it reflects 35% across c and 38% along c, a contrast of 3 points.", "Between 0.5 and 5 eV, a small sphere of it in water absorbs with its most prominent peak at 1.94 eV, where its cross-section for each volume is 26 μm² per μm³ and ε is −0.53 + 6.2i. By 5 eV that cross-section has risen further, to 50. The sphere's plasmon needs ε₁ near −3.5 and a small ε₂.", "From 7.43 eV to 7.55 eV, ε₁ is negative for one polarisation and positive for another. But to count as hyperbolic it has to be larger in size than ε₂ in both, and no such range is 0.05 eV wide. Within that stretch it comes nearest at 7.53 eV, where ε is 0.15 + 5.6i across c and −0.12 + 5.5i along c."]}, "run_times": {"this_property": ["r²SCAN single point with independent-particle optics (15 atoms, 6×6×6 k-mesh, 184 bands, k·p interpolation between the k-points): 1.7 min on 4 vCPUs (Intel Xeon)."]}}